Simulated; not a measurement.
{"conductor": "Ru (hcp)", "boundary": "(32-51) twin boundary", "disorientation_deg": 19, "series": ["The resistance of grain boundaries in Ru (hcp): twins by 180° about the boundary's normal", "The resistance of the (32-51) twin boundary in hcp conductors"], "method": "Landauer transmission at zero bias between two semi-infinite perfect crystals, from plane-wave PAW DFT in our DFT code, in r²SCAN, PBEsol and LAK (the meta-GGA of Lebeda, Aschebrock and Kümmel), all on one structure. The junction's potential comes from a slab of 184 atoms, with about 15 Å or more of each crystal, k-points that span 38 Å or more, a Gaussian smearing of 0.1 eV and no search for lower electronic states. The program then solved that slab again with Fermi–Dirac occupations at 300 K, on k-points that it chose for an error of 1% in the resistance (110 inequivalent ones in r²SCAN, where the table of runs counts the first run's). Each crystal's potential comes from a bulk run of its own. The plane waves fade out smoothly around 450 eV in r²SCAN, 360 eV in PBEsol and 570 eV in LAK. The conductance per area, G, is averaged over the electrons' energies at 300 K, with the atoms at rest, and is summed over 345 inequivalent k-points in r²SCAN, which the program refined. With G₁ and G₂ the perfect crystals' ballistic conductances, the specific resistance is 1/G − (1/G₁ + 1/G₂)/2, a formula that takes the arriving electrons' directions to be randomised. 1 fΩ m² is 10⁻¹⁵ Ω m².", "structure_found_by": "The clean boundary is flat, ordered and at 0 K. 894 trials on interatomic potentials, ranked by the learned potential PET-MAD, proposed its forms. r²SCAN relaxed the best in a periodic bicrystal, whose boundaries are about 13 Å apart, and this is the lowest that ended soundly, or the simplest that ties with it. It was then set between two perfect crystals at r²SCAN's lattice, which were held at the offset of that bicrystal's grains, and r²SCAN relaxed the 19 Å between them again, in a slab with about 7 Å or more of each.", "tests": "On 15 ordered grain boundaries in 11 conductors, 25 Å of each crystal in the slab changed the resistance by at most 0.5%. Relaxing a region about 10 Å thicker around each of those boundaries changed its resistance by at most 2%. As a second code, SIESTA with TBtrans repeated 200 of our smaller ordered boundaries in PBEsol, on the same structures and by the same formula. Of those, 95 had a guest, and 183 were drawn at random. It gave no result on 2 more. Our DFT code's whole resistance differed from SIESTA's by a median 1.3%, and by at most 20%.", "lab_check": "This method missed its lab check. As a share of what measured polycrystals show for each boundary crossed, which is itself uncertain by up to twofold, the median resistance of clean coincidence boundaries was about 90% in Al, 20% in Cu and 20% in Ni. Against less certain measurements it was about 50% in Au and 80% in Mo. Aluminium's coherent twin resisted 9 times as much as in its one measurement, in each of two programs. Earlier studies by this method missed too, as real boundaries in bulk metals resisted more than the calculated ones.", "results": {"r²SCAN": {"specific_resistance_fOhm_m2": 0.517, "conductance_per_fOhm_m2": 0.8435, "perfect_crystal's_ballistic_conductance_per_fOhm_m2": 1.5, "percent_of_channels_reflected": 43.6, "program's_estimate_of_the_k_sum's_error_in_the_conductance_percent": 0.7}, "PBEsol": {"specific_resistance_fOhm_m2": 0.517, "conductance_per_fOhm_m2": 0.8414, "perfect_crystal's_ballistic_conductance_per_fOhm_m2": 1.49, "percent_of_channels_reflected": 43.5, "program's_estimate_of_the_k_sum's_error_in_the_conductance_percent": 0.8}, "LAK": {"specific_resistance_fOhm_m2": 0.525, "conductance_per_fOhm_m2": 0.8388, "perfect_crystal's_ballistic_conductance_per_fOhm_m2": 1.5, "percent_of_channels_reflected": 44.0, "program's_estimate_of_the_k_sum's_error_in_the_conductance_percent": 0.7}}, "range_across_methods_as_percent_of_their_mean": 1.5, "resistivity_that_one_such_boundary_across_a_line_every_10_nm_would_add_uOhm_cm": {"r²SCAN": 5.17, "PBEsol": 5.17, "LAK": 5.25}, "copper_calculated_likewise": {"boundary": "Σ5 (210)[001] symmetric tilt boundary", "specific_resistance_fOhm_m2": {"r²SCAN": 0.142, "PBEsol": 0.14, "LAK": 0.146}, "this_boundary's_over_that": {"r²SCAN": 3.6, "PBEsol": 3.7, "LAK": 3.6}}, "the_boundary": {"about": "In r²SCAN, for the clean boundary in the periodic bicrystal. A bond joins atoms within 3.24 Å. An atom is disturbed if its neighbours lie, as a root mean square, over a tenth of the shortest bond from their places in either grain.", "lattice_constants_A": [2.704, 2.704, 4.262], "energy_J_m2": 2.02, "excess_volume_A3_per_A2": 0.28, "repeat's_area_A2": 50.6, "the_boundary's_plane_is": "a mirror", "disturbed_atoms_per_nm2": 23.7, "net_bonds_missing_per_nm2": 11.8, "shortest_distances_A": {"bicrystal": {"Ru–Ru": 2.29}, "bulk": {"Ru–Ru": 2.64}}}, "its_electrons": {"method": "r²SCAN", "percent_reflected_at_0.15_eV_below_the_Fermi_level_at_it_and_0.15_eV_above": [44, 44, 43], "least_and_most_Bader_charge_e": {"between_the_crystals": {"Ru": [-0.02, 0.01]}, "in_the_lower_crystal": {"Ru": 0.0}}}, "structure": {"repeat_in_the_plane_A": [[6.3328, 0.0, 0.0], [-2.3271, 7.9961, 0.0]], "lower_crystal": {"fills_the_heights_below_A": 2.806, "vectors_A": [[6.3328, 0.0, 0.0], [-2.3271, 7.9961, 0.0], [3.464, -3.107, 0.533]], "atoms_A": [["Ru", 0.411, 6.846, 5.782], ["Ru", 0.131, 4.257, 6.226]]}, "atoms_between_A": [["Ru", 2.997, 6.907, 3.024], ["Ru", 0.411, 6.389, 3.113], ["Ru", 0.133, 3.796, 3.561], ["Ru", 3.874, 3.28, 3.65], ["Ru", 3.597, 0.692, 4.1], ["Ru", 1.005, 0.174, 4.187], ["Ru", -1.594, 5.579, 4.621], ["Ru", 2.147, 5.062, 4.709], ["Ru", 1.865, 2.467, 5.165], ["Ru", 5.61, 1.951, 5.252], ["Ru", 3.005, 7.369, 5.699], ["Ru", 0.416, 6.846, 5.782], ["Ru", 0.135, 4.241, 6.216], ["Ru", 3.875, 3.732, 6.303], ["Ru", 3.603, 1.149, 6.777], ["Ru", 1.009, 0.633, 6.868], ["Ru", -1.596, 6.039, 7.267], ["Ru", 2.154, 5.513, 7.352], ["Ru", 1.857, 2.915, 7.858], ["Ru", 5.605, 2.399, 7.948], ["Ru", 3.003, 7.826, 8.368], ["Ru", 0.421, 7.312, 8.436], ["Ru", 0.138, 4.691, 8.828], ["Ru", 3.871, 4.167, 8.907], ["Ru", 3.597, 1.593, 9.482], ["Ru", 1.009, 1.075, 9.563], ["Ru", -1.566, 6.52, 9.903], ["Ru", 2.164, 5.953, 9.984], ["Ru", 1.84, 3.333, 10.539], ["Ru", -0.721, 2.843, 10.644], ["Ru", 5.349, 0.327, 11.141], ["Ru", 0.424, 7.808, 11.178], ["Ru", 0.135, 5.18, 11.361], ["Ru", 3.899, 4.628, 11.394], ["Ru", 2.146, 6.31, 12.542], ["Ru", -1.624, 6.878, 12.542], ["Ru", 1.003, 1.561, 12.542], ["Ru", 3.613, 2.027, 12.542], ["Ru", 3.899, 4.628, 13.689], ["Ru", 0.135, 5.18, 13.722], ["Ru", 0.424, 7.808, 13.905], ["Ru", 5.349, 0.327, 13.942], ["Ru", -0.721, 2.843, 14.439], ["Ru", 1.84, 3.333, 14.545], ["Ru", 2.164, 5.953, 15.099], ["Ru", -1.566, 6.52, 15.181], ["Ru", 1.009, 1.075, 15.52], ["Ru", 3.597, 1.593, 15.602], ["Ru", 3.871, 4.167, 16.176], ["Ru", 0.138, 4.691, 16.255], ["Ru", 0.421, 7.312, 16.647], ["Ru", 3.003, 7.826, 16.715], ["Ru", 5.605, 2.399, 17.135], ["Ru", 1.857, 2.915, 17.225], ["Ru", 2.154, 5.513, 17.732], ["Ru", -1.596, 6.039, 17.816], ["Ru", 1.009, 0.633, 18.216], ["Ru", 3.603, 1.149, 18.306], ["Ru", 3.875, 3.732, 18.781], ["Ru", 0.135, 4.241, 18.867], ["Ru", 0.416, 6.846, 19.301], ["Ru", 3.005, 7.369, 19.384], ["Ru", 5.61, 1.951, 19.831], ["Ru", 1.865, 2.467, 19.918], ["Ru", 2.147, 5.062, 20.374], ["Ru", -1.594, 5.579, 20.462], ["Ru", 1.005, 0.174, 20.896], ["Ru", 3.597, 0.692, 20.983], ["Ru", 3.874, 3.28, 21.433], ["Ru", 0.133, 3.796, 21.522], ["Ru", 0.411, 6.389, 21.97], ["Ru", 2.997, 6.907, 22.059]], "upper_crystal": {"fills_the_heights_above_A": 22.277, "vectors_A": [[-6.3328, 0.0, 0.0], [2.3271, -7.9961, 0.0], [-3.464, 3.107, 0.533]], "atoms_A": [["Ru", 3.595, 1.15, 18.324], ["Ru", 3.875, 3.739, 18.768]]}}, "run_times": ["r²SCAN relaxation between two leads, in our DFT code (124 atoms): 16 s on one H200.", "r²SCAN transmission in our DFT code (184 atoms): 459 s on one H200.", "PBEsol transmission in our DFT code (184 atoms): 382 s on one H200.", "LAK transmission in our DFT code (184 atoms): 1,090 s on one H200."]}